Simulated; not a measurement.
{"formula": "La(CO3)F", "space_group": "P-62m", "property": "point defect", "of": {"defect": "Pr on La's site"}, "method": {"name": "r²SCAN supercell at one k-point, searched from several starting structures in PBEsol, corrected for its size, and set against HSE06's band edges, with the 4f electrons of Pr held in the core, as many as Pr³⁺ has", "program": "VASP 6.6.1, with our DFT code for the band edges and the permittivity, and pydefect 0.10.1 for the correction", "known_error": "This sort of defect wasn't checked systematically, but donors' levels deeper than 0.1 eV were 0.4 eV from measured ones on average, and anion vacancies' 0.6 eV; any level at which the 4f shell of Pr gains or loses an electron is missing, and so is any charge that needs one; formation energies were 0.5 eV off for Schottky and Frenkel pairs, nearly all in halides, and a like calculation of neutral oxygen vacancies was 0.8 eV off."}, "notes": ["Charges from +2 to −2 were calculated, in a supercell of 108 atoms whose images lie 9.8 Å apart. There, at one mean-value k-point, away from Γ, VASP relaxed 15 defect structures with PBEsol, and then, with r²SCAN, the best at each charge that the defect held. A relaxation stops, often at its first step in the second functional, once it is predicted to gain under 4 meV more in the first or 8 meV in the second, and that gain is counted. One that runs out of steps may have up to 50 meV left. The size correction (after Kumagai and Oba) uses a static permittivity of 12.6 to 13.6 by axis.", "An electron that might trap itself beside it wasn't sought. Only the nearest neighbours are listed, so longer bonds may be left out.", "The remaining notes are on the crystal's structure and ground state.", "The gap in r²SCAN is typically 20 to 30% too narrow, by our tests."], "caution": "Some of these results are doubtful; see the notes after them.", "values": {"stable_charges": null, "transition_levels": null, "formation_energy_with_fermi_level_at_valence_band_top_eV": null, "formation_energy_with_fermi_level_in_mid_gap_eV": null}, "structure": {"cell": {"a": 7.254, "c": 4.922}, "sites": [["La", "3f", 0.3271, 0, 0], ["C", "3g", 0.6015, 0, 0.5], ["O", "3g", 0.4231, 0, 0.5], ["O", "6i", 0.6853, 0, 0.2715], ["F", "1a", 0, 0, 0], ["F", "2c", "1/3", "2/3", 0]], "relaxed_in": "r²SCAN", "starting_structure": "a calculated one from the Materials Project"}, "ground_state": {"method": "r²SCAN", "program": "our DFT code", "energy_above_hull_meV_per_atom": 0, "magnetic_order": "none"}, "notes_on_the_results": {"notes": ["The band edges are HSE06's, by our DFT code, 6.8 eV apart. Aligned by the mean electrostatic potential, HSE06's valence-band top lies 0.85 eV below r²SCAN's, and its conduction-band bottom 1.06 eV above r²SCAN's, whose gap is 4.93 eV with the supercell's settings. Unless it is said below, a deep level stays put while those edges move, so its depth changes by that edge's shift.", "The defect's levels aren't settled, since at a charge of +2 a run didn't finish or didn't settle, and at a charge of −2 the whole cell rearranged. Started from the same rearrangement, the perfect supercell falls by 0.46 eV in PBEsol, so at the search's rough settings the crystal itself isn't stable.", "The study goes on without counting those runs of the defect, so none of the numbers below is settled. That leaves no calculated state at a charge of +2 and −2, though one there may be stable. It may lie far lower, so any formation energy below may be far too high, and any charge beyond those that were calculated is a guess. As the Fermi level rises through the gap, the defect's charge goes from +1 to 0. (+1/0) lies 0.96 eV above the valence-band top and 5.88 eV below the conduction-band bottom: its hole traps itself on a pair of O that were 2.26 Å apart. That comes from the closed shell's own orbital, counted from the band edge, which avoids the self-interaction that spreads such a carrier. This level moves with that edge, so HSE06's shift is no part of its depth. This study doesn't try the perfect crystal, which may trap a hole as deeply by itself.", "At a charge of 0, it has 3 F at 2.34 to 2.43 Å and 8 O at 2.51 to 3.05 Å, where La had 3 F at 2.37 to 2.44 Å and 8 O at 2.56 to 2.92 Å. At a charge of +1 the defect has the trapped hole. It is shared by two O, which close from 2.26 to 2.13 Å and hold 44% and 38% of its orbital.", "Formation energy, not settled: 0.00 eV with the Fermi level in mid-gap (−0.96 eV at the valence-band top and 0.00 eV at the conduction-band bottom), under the conditions of growth that favour the defect most, with chemical potentials, counted from the elements at 0 K, of −9.27 eV for Pr and −9.59 eV for La, in equilibrium with solid Pr(CO₃)F (structure by analogy). Where the energy is below zero, the defect would form until it had moved the Fermi level. The competing phases have Pr only as trivalent, so a real phase with another valence could raise the defect's least cost.", "At a charge of +1 the defect can capture an electron from the conduction-band bottom, which frees 5.88 eV. Its luminescence isn't settled, since its levels aren't, so these numbers are only for information. The atoms then move, by 3.5 amu^½ Å in mass-weighted distance, and give 1.29 eV to phonons, so the emission peaks at 4.59 eV. Of that relaxation, 0.42 eV is the correction for the cell's size, mostly for the ions' polarisation beyond it. The motion and its forces are only those within the cell. By the forces that set off that motion, the phonons' mean energy is 80 meV, and so the Huang–Rhys factor is 16. That makes the band 0.76 eV wide at half its height in the cold, and 0.79 eV at 300 K. The two states' parabolas cross 4.1 eV up, which is the classical barrier to capture without light. Any error in HSE06's gap passes into these energies.", "At a charge of +2 and −2 at least one starting structure didn't settle, or rearranged the whole cell, and is left out. The 4f electrons of Pr are held in the core, so any band edge, level or trapping that they would bring is left out. Much of the conduction-band bottom lies on La, whose 4f levels r²SCAN misplaces, so the defect's levels are less sure than usual."]}, "run_times": {"this_property": ["Our DFT code, r²SCAN single point (18 atoms, 80 k-points): 11 s on 4 vCPUs (AMD EPYC).", "Our DFT code, HSE06 single point with band energies (18 atoms, 36 k-points, bands at 2 k-points): 55 s on 16 vCPUs (AMD EPYC).", "Our DFT code, r²SCAN single point with band energies (18 atoms, 96 k-points, bands at 4 k-points): 11 s on 4 vCPUs (AMD EPYC).", "Our DFT code, r²SCAN DFPT Γ-point phonons, permittivity and Born charges with their ground state (18 atoms, 80 k-points, further k-points of its own for the field's response): 50 s on 16 vCPUs (AMD EPYC).", "pydefect, finite-size charge corrections, 19 runs: 2 to 4 s each on 4 vCPUs, summing to 54 s.", "Its runs, timed or not, include those on the perfect crystal, and any on an element, but not those behind its hull of competing phases."]}}